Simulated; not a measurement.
{"formula": "Pt3AuZn2", "space_group": "P4/mmm", "property": "plasma frequency and Fermi velocity", "method": {"name": "r²SCAN", "program": "The DFT code and BoltzTraP2 26.3.1", "known_error": "In our tests on 28 metals, its plasma frequencies missed the measured ones by 13% in the median and were mostly too high, most of all in the magnets Fe and FeSn, at 1.7 and 2.6 times the measured."}, "notes": ["BoltzTraP2 interpolated the bands from 225 irreducible k-points. The sums over the Fermi surface are at 300 K, without spin–orbit coupling. The plasma frequency is Drude's, unscreened. All electrons are taken to have one mean free path λ, which isn't calculated. Correlations that make electrons heavier are left out."], "values": {"plasma_frequency_eV": 7.28, "rms_fermi_velocity_1e5_m_per_s": 9.99, "resistivity_times_mean_free_path_1e-16_ohm_m2": 9.62, "lowest_plasma_frequency_eV": 7.19, "highest_plasma_frequency_eV": 7.45, "resistivity_times_mean_free_path_along_best_axis_1e-16_ohm_m2": 9.34, "resistivity_times_mean_free_path_along_worst_axis_1e-16_ohm_m2": 10.2}, "structure": {"cell": {"a": 2.861, "c": 10.914}, "sites": [["Pt", "1a", 0, 0, 0], ["Pt", "2g", 0, 0, 0.312], ["Au", "1d", 0.5, 0.5, 0.5], ["Zn", "2h", 0.5, 0.5, 0.1592]], "relaxed_in": "r²SCAN", "starting_structure": "a calculated one from the Alexandria database"}, "ground_state": {"method": "r²SCAN", "program": "dft", "energy_above_hull_meV_per_atom": 21, "magnetic_order": "none"}, "notes_on_the_results": {"notes": ["The plasma frequency is 7.19 eV in the ab plane and 7.45 along c, with a root mean square of 7.28. On their own k-mesh, these sums have 0.30 states per eV and atom at the Fermi level.", "The resistivity times λ is 9.34 × 10⁻¹⁶ Ω m² in the ab plane and 10.2 along c, with a harmonic mean of 9.62."]}, "run_times": {"this_property": ["r²SCAN single point with band energies, 3 runs (6 atoms, 484 k-points): from 12 s (bands at 90 k-points) to 18 s (bands at 225 k-points) on 4 vCPUs (AMD EPYC), summing to 47 s.", "BoltzTraP2, band interpolation and Boltzmann transport, 2 runs (6 atoms, 8 bands): 12 s (225 irreducible k-points) and 14 s (90 irreducible k-points) on 4 vCPUs (Intel Xeon).", "Together these used 4.9 vCPU-minutes."]}}